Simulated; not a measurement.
{"formula": "AgMg2WO6", "space_group": "P2_1/c", "property": "refractive index and optical absorption", "method": {"name": "r²SCAN by independent particles, moved to HSE06's gap, without excitons, local fields, phonons or spin–orbit coupling", "program": "dft", "known_error": "We have no test on magnets, and in our tests on 54 other crystals with direct gaps over 1.2 eV, it missed the refractive index measured below the gap by 3% on average."}, "notes": ["The onsets share the error of HSE06's gap. We have no test on such magnets, and in our tests on 44 magnetic insulators of 3d metals HSE06 missed the measured gap by 0.7 eV on average.", "The remaining notes are on the crystal's structure and ground state.", "r²SCAN can choose the wrong magnetic order, or give one to a crystal that really has none."], "caution": "Some of these results are doubtful; see the notes after them.", "structure": {"cell": {"a": 5.133, "b": 5.313, "c": 9.688, "beta": 121.1}, "sites": [["Ag", "2a", 0, 0, 0], ["Mg", "4e", 0.2109, 0.0276, 0.713], ["W", "2d", 0.5, 0, 0.5], ["O", "4e", 0.1547, 0.1683, 0.4744], ["O", "4e", 0.2132, 0.729, 0.3731], ["O", "4e", 0.4516, 0.1505, 0.3093]], "relaxed_in": "r²SCAN", "starting_structure": "a calculated one from the Materials Project"}, "values": {"refractive_index_at_long_wavelengths": 2.56, "electronic_permittivity": 6.63, "refractive_index_at_589_nm": 1.26, "refractive_index_at_589_nm_by_polarisation": {"along b": 0.74, "at 10° from a": 0.72, "nearly perpendicular to the ab plane": 2.31}, "birefringence_at_long_wavelengths": 0.607, "birefringence_at_589_nm": 1.585, "abbe_number": null, "onset_of_direct_absorption_at_1_per_μm_eV": 1.87, "onset_above_band_gap_eV": 0.13, "onset_of_direct_absorption_at_10_per_μm_eV": 1.9, "direct_absorption_at_589_nm_per_μm": 34, "efficiency_of_an_ideal_solar_cell_0.5_μm_thick_by_direct_absorption_percent": 21.7}, "ground_state": {"method": "r²SCAN", "program": "dft", "energy_above_hull_meV_per_atom": 111, "magnetic_order": "antiferromagnetic"}, "notes_on_the_results": {"notes": ["Every transition is moved up by 1.20 eV, which makes the least direct gap 1.86 eV, as in HSE06. The band gap in HSE06 is 1.74 eV, and without phonons nothing is absorbed between the two.", "The transition across r²SCAN's least direct gap is forbidden or nearly so: its Kane energy 2|p|²/m is under 0.01 eV. No transition at that point up to 3.0 eV higher has a mean Kane energy of 1 eV. But absorption is strong just above that gap, so the transition across the least direct gap doesn't describe the edge.", "The polarisations' onsets lie close together: their spread, from where one reaches 1 per μm to where all do, is 0.04 eV.", "Up to 9 eV, the mean ε₂, smoothed by 0.1 eV, has peaks of 12 at 2.0 eV, 5.5 at 2.9 eV and 6.6 at 5.7 eV.", "Light of 589 nm lies above the direct gap, so the index there is the real part of a complex one, which we haven't tested and which can change fast with the wavelength. The mean index doesn't rise from 656 nm to 486, where it is 4.53 and 2.92, so it has no Abbe number.", "The mean indices, the absorption, its onsets and the efficiency are from n and k averaged over the three principal polarisations, whose permittivities are the eigenvalues of the complex tensor. The electronic permittivity is the mean of those eigenvalues in the static limit, and so needn't be the mean index squared. At 589 nm the three polarisations have indices of 0.72, 0.74 and 2.30, and coefficients 4πk/λ of 49, 52 and 1.0 per μm. Where the polarisations differ much, a real film or powder can be far from their mean, depending on its grains' size and orientation. For the first polarisation, ε₁ is negative, and a flat face would reflect 65% of the light, so the coefficient says how fast light dies away inside the crystal, and not how much of a beam is absorbed. For the second polarisation, ε₁ is negative, and a flat face would reflect 67% of the light, so the coefficient says how fast light dies away inside the crystal, and not how much of a beam is absorbed. Strong transitions at lower photon energies push at least one polarisation's ε₁ near or below zero there. Local fields and those transitions' lifetimes would move and weaken that resonance, so the values at this wavelength are only rough.", "Sunlight (AM1.5G) offers 21.3 mA/cm² above the band gap of 1.74 eV, of which a film 500 nm thick on a mirror, with no reflection at its front, absorbs 16.4 by direct transitions. With only the radiative loss of a perfect absorber with that gap, a film's efficiency would be 21.7%. That is as uncertain as the absorption near the edge.", "The shift exceeds the gap that it corrects, so the strength of the absorption near the edge is uncertain. Where that absorption is strong, the index is uncertain too, even at long wavelengths. In a magnet one shift for all transitions is crude, and those within an ion's own shell, which colour many such crystals, are missing. If p, d or f levels of W form a band edge, spin–orbit coupling mixes them, which can brighten a weak or forbidden transition, though not one that parity forbids.", "The remaining notes are on the crystal's structure and ground state.", "Another structure of this formula, one from the Materials Project in space group P1, lies 14 meV per atom below the crystal.", "Without a U, the gap in r²SCAN of a compound with moments on an open d shell can be several times too narrow."]}, "run_times": {"this_property": ["HSE06 single point with band energies (40 atoms, 16 k-points, bands at 5 k-points, spin-polarised): 2.0 min on 32 vCPUs (Intel Xeon).", "r²SCAN single point with independent-particle optics (40 atoms, 200 k-points, 100-point k-mesh for the optics, 303 bands, k·p interpolation between the k-points, spin-polarised): 3.9 min on 16 vCPUs (Intel Xeon).", "r²SCAN single point with independent-particle optics (40 atoms, 200 k-points, 1 k-point for the optics, 69 empty bands, spin-polarised): 4.0 min on 16 vCPUs (Intel Xeon).", "Together these used 3.2 vCPU-hours."]}}